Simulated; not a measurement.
{"formula": "Sc2Zn3", "space_group": "Cmcm", "property": "surface energy and work function", "of": {"face": "(0 2 1)", "termination": "Zn, with Sc at 0.67 Å beneath it as cut"}, "method": {"name": "r²SCAN on a slab", "program": "dft", "known_error": "In our r²SCAN tests on four faces of Fe and Ni, work functions were 0.25 to 1.0 eV too low, and Fe's mean surface energy matched measurement; other magnets' are untested."}, "notes": ["The slab was started in the crystal's magnetic order, and no other was tried at the face.", "The surface stress is rough: in our test on one face of a metal, it went from 0.8 to 1.9 N/m with the mesh and the thickness.", "The cut parts a slightly buckled plane of atoms, and a face that ends in the whole plane can have very different values.", "The cut breaks 36.3 Sc–Zn (2.87 to 2.98 Å), 6.8 Zn–Zn (2.46 to 2.54 Å) and 4.5 Sc–Sc (3.32 Å) bonds per nm², for the two new faces together.", "The slab is bare and stoichiometric. A learned potential (PET-OMat) chose its cut and starting positions, from which r²SCAN relaxed it. A reconstruction may have been missed, and no other thickness was tried."], "caution": "The crystal's structure or ground state is in some doubt; see the notes after the results.", "values": {"surface_energy_J_per_m2": 1.67, "work_function_eV": 3.53, "tensile_surface_stress_averaged_over_directions_N_per_m": 0.9, "outer_atoms_move_out_from_slab_middle_A": {"Zn": -0.16}}, "structure": {"cell": {"a": 3.254, "b": 25.725, "c": 4.284}, "sites": [["Sc", "4c", 0, 0.0739, 0.25], ["Sc", "4c", 0, 0.7879, 0.25], ["Zn", "4c", 0, 0.3802, 0.25], ["Zn", "4c", 0, 0.4764, 0.25], ["Zn", "4c", 0, 0.6729, 0.25]], "relaxed_in": "r²SCAN", "starting_structure": "a calculated one from the Alexandria database", "slab": {"atoms": 60, "thickness_A": 12.2, "surface_cell": {"a": 3.25, "b": 27.11, "gamma": 90.0}}}, "ground_state": {"method": "r²SCAN", "program": "dft", "energy_above_hull_meV_per_atom": 34, "magnetic_order": "antiferromagnetic", "kind_of_order_is_decided_in_this_method": false}, "notes_on_the_results": {"notes": ["Another cut of this face gives 1.62 J/m².", "The remaining notes are on the crystal's structure and ground state.", "The magnetic order is undecided, since the lowest states are too close to rank with confidence. DFT often gives a metal weak moments that the real one lacks, so this one's may not be real."]}, "run_times": {"this_property": ["The learned potential PET-OMat, first guess at the structure, which DFT may not use (20 atoms): 8 s on 4 vCPUs (AMD EPYC).", "The learned potential PET-OMat, screening and relaxations of candidate slabs, 4 runs: from 30 s (at most 96 atoms, 1 face) to 2.3 min (at most 120 atoms, 5 faces) on 16 vCPUs, summing to 4.9 min.", "r²SCAN relaxation in a fixed cell, 4 runs (spin-polarised, cell with vacuum): from 43 s (20 atoms, 108 k-points, 4 steps) to 4.3 min (60 atoms, 24 k-points, 6 steps) on 16 vCPUs, summing to 11 min.", "r²SCAN single point, 7 runs (spin-polarised): from 70 s (20 atoms, 544 k-points) to 4.5 min (60 atoms, 34 k-points, cell with vacuum) on 16 vCPUs (AMD EPYC), summing to 17 min.", "Together these used 8.7 vCPU-hours.", "These runs were for 4 cuts of its faces together."]}}